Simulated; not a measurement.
{"formula": "BPSe4", "space_group": "I-4", "property": "effective masses", "method": {"name": "r²SCAN without spin–orbit coupling or phonons, as the bare bands' conductivity masses, averaged over each edge's carriers at 300 K", "program": "The DFT code and BoltzTraP2 26.3.1", "known_error": "In our tests against HSE06 with spin–orbit coupling, r²SCAN's mean masses were 8% off for the electrons of 12 semiconductors and 13% off for the holes of nine, which were mostly too light."}, "notes": ["A carrier's mass is the harmonic mean over directions.", "The distance to the next band is the least at one k-point, among the states within 0.1 eV of the edge.", "Coordinates of k are in the reciprocal axes of the conventional cell.", "The remaining notes are on the crystal's structure and ground state.", "The gap in r²SCAN is typically 20 to 30% too narrow, by our tests."], "structure": {"cell": {"a": 5.707, "c": 8.546}, "sites": [["B", "2a", 0, 0, 0], ["P", "2c", 0, 0.5, 0.25], ["Se", "8g", 0.2113, 0.234, 0.1181]], "relaxed_in": "r²SCAN", "starting_structure": "a calculated one from the Open Quantum Materials Database"}, "values": {"electron_mass_mₑ": 1.0, "electron_masses_by_direction_mₑ": {"in the ab plane": 1.2, "along c": 0.8}, "electron_density_of_states_mass_mₑ": 1.1, "effective_density_of_conduction_states_at_300_K_per_cm3": 2.8e+19, "conduction_bottom_at": "zone-boundary point k = (0, 0, 1)", "distance_to_the_next_conduction_band_eV": 1.2, "hole_mass_mₑ": 0.52, "hole_masses_by_direction_mₑ": {"in the ab plane": 0.71, "along c": 0.34}, "hole_density_of_states_mass_mₑ": 0.52, "effective_density_of_valence_states_at_300_K_per_cm3": 9.4e+18, "valence_top_at": "Γ", "distance_to_the_next_valence_band_eV": 0.57}, "ground_state": {"method": "r²SCAN", "program": "dft", "energy_above_hull_meV_per_atom": 22, "magnetic_order": "none"}, "run_times": {"this_property": ["r²SCAN single point with band energies, 4 runs (6 atoms, 4×4×4 k-mesh): from 10 s (bands at 49 k-points) to 19 s (bands at 196 k-points) on 4 vCPUs (AMD EPYC), summing to 56 s.", "r²SCAN single point with band energies, 2 runs (6 atoms, 4×4×4 k-mesh, bands at 320 k-points): 9 s each on 16 vCPUs (AMD EPYC).", "BoltzTraP2, band interpolation and Boltzmann transport (6 atoms, 3 bands, 524 irreducible k-points): 27 s on 4 vCPUs (AMD EPYC).", "Together these used 10 vCPU-minutes."]}}